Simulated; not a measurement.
{"formula": "TlIn3Br4", "space_group": "Cmmm", "property": "relaxed structure and formation energy", "method": {"name": "r²SCAN+rVV10", "program": "our DFT code"}, "notes": ["A learned potential took the relaxation's first steps, and DFT finished it. No distortion of lower symmetry was looked for, except any that an order of spins or orbitals brings, so the crystal may be unstable against one.", "The values with spin–orbit coupling rest on a further run, with no atom moved. All the others leave it out. In our tests on six compounds, our DFT code and VASP differed by 0.01 eV per atom on average in the coupling's effect on the formation energy.", "The hull is built from a list of measured and predicted phases of these elements, in the same method. Most of those were relaxed by a learned potential and then loosely by DFT, which in a few left the potential's cell as it was.", "Without spin–orbit coupling, which lowers free atoms of Tl, Pb, Bi and Po, the cohesive energy is too high.", "A label such as In1 counts that element's sites, in the structure's order.", "The formation energy is relative to hcp Tl, fcc In and solid Br₂.", "Our list of phases has no other structure of this formula, so none was compared.", "Without spin–orbit coupling, the gap in r²SCAN+rVV10 of a halide of Tl or Pb is typically about 10% too narrow.", "With spin–orbit coupling a gap in r²SCAN+rVV10 is usually too narrow, so it needn't be nearer the real one than the gap without."], "values": {"formation_energy_eV_per_atom": -0.729, "energy_above_hull_meV_per_atom": 66, "cohesive_energy_eV_per_atom": 2.76, "band_gap_eV": 1.24, "gap_is_direct": true, "least_direct_gap_eV": 1.24, "density_g_per_cm3": 5.1, "volume_Å3_per_atom": 35.36, "magnetic_order": "none", "formation_energy_with_spin_orbit_eV_per_atom": -0.701, "band_gap_with_spin_orbit_eV": 1.12, "least_direct_gap_with_spin_orbit_eV": 1.12, "dimensions_of_bonding": 3, "is_polar": false, "nearest_neighbours_Å": {"In–Br": 3.27, "Tl–Br": 3.29}, "neighbours": {"Tl": "6 Br at 3.29 Å [TlBr₆ octahedron]", "In1": "6 Br at 3.27 Å [InBr₆ octahedron]", "In2": "6 Br at 3.28 Å [InBr₆ octahedron]", "Br1": "4 In (2 at 3.27 and 2 at 3.28 Å) and 2 Tl at 3.29 Å", "Br2": "5 In (1 at 3.27 and 4 at 3.28 Å) and 1 Tl at 3.29 Å"}, "lowest_mixture_of_other_formulas": [{"formula": "InBr", "space_group": "Cmcm", "share_of_atoms": 0.75, "formation_energy_eV_per_atom": -0.741, "structure_is_from": "the Materials Project"}, {"formula": "TlBr", "space_group": "Pm-3m", "share_of_atoms": 0.25, "formation_energy_eV_per_atom": -0.954, "structure_is_from": "the Materials Project"}], "energy_above_that_mixture_meV_per_atom": 66}, "structure": {"cell": {"a": 9.277, "b": 13.128, "c": 4.645}, "sites": [["Tl", "2a", 0, 0, 0], ["In", "2b", 0.5, 0, 0], ["In", "4f", 0.25, 0.25, 0.5], ["Br", "4h", 0.2516, 0, 0.5], ["Br", "4i", 0, 0.2509, 0]], "relaxed_in": "r²SCAN+rVV10", "before_relaxation": {"source": "a calculated one from the Alexandria database", "space_group": "Cmmm", "cell": {"a": 9.448, "b": 13.395, "c": 4.75}, "sites": [["Tl", "2a", 0, 0, 0], ["In", "2b", 0.5, 0, 0], ["In", "4f", 0.25, 0.25, 0.5], ["Br", "4h", 0.2522, 0, 0.5], ["Br", "4i", 0, 0.251, 0]]}}, "notes_on_the_results": {"notes": ["Through its 6 Br, Tl shares edges with 2 Tl and 10 In, and corners with 6 In. Through its 6 Br, In1 shares edges with 2 Tl and 10 In, and corners with 6 Tl. Through its 6 Br, In2 shares edges with 4 Tl and 8 In, and corners with 6 In (In–Br–In 179 to 180°).", "The relaxed crystal is itself among the listed phases, one from Alexandria.", "No moments survive from a start with parallel spins.", "The band gap is direct, at Γ. The valence bands are as high at the zone-boundary point k = (0, 1, 0.5), to within 0.01 eV. Here k is in the reciprocal axes of the conventional cell."], "on_the_method": {"known_error": "On compounds with a large volume per atom in our tests, it missed measured formation enthalpies by 0.06 eV per atom and volumes by 1.7% on average. Its competing phases and elements may have used any of our builds. Put on one zero, their energies agreed within 0.13 meV per atom in nine of ten, but about one magnetic run in fifty ended in another state."}}, "run_times": {"relaxation_and_ground_state": ["The learned potential PET-MAD, first guess at the structure, which DFT may not use (8 atoms): 10 s on 4 vCPUs (AMD EPYC).", "Our DFT code, r²SCAN+rVV10 single point, 2 runs (8 atoms): 4 s (24 k-points) and 6 s (32 k-points, spin-polarised) on 4 vCPUs.", "Our DFT code, r²SCAN+rVV10 relaxation (8 atoms, 32 k-points, 7 steps): 10 s on 4 vCPUs (AMD EPYC).", "Our DFT code, r²SCAN+rVV10 relaxation (8 atoms, 128 k-points, 4 steps): 7 s on 16 vCPUs (Intel Xeon).", "Our DFT code, r²SCAN+rVV10 single point with band energies (8 atoms, 32 k-points, bands at 79 k-points): 8 s on 16 vCPUs (Intel Xeon).", "Our DFT code, r²SCAN+rVV10 single point with band energies (8 atoms, 32 k-points, bands at 27 k-points): 6 s on 4 vCPUs (AMD EPYC).", "Our DFT code, r²SCAN+rVV10+SOC single point with band energies, 2 runs (8 atoms, 24 k-points): 8 s (bands at 8 k-points) and 15 s (with a search for the band edges over many further k-points) on 16 vCPUs (Intel Xeon).", "Together these used 13 vCPU-minutes."]}}